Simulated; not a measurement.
{"formula": "Ni12IrCu3", "space_group": "P4/mmm", "property": "relaxed structure and formation energy", "method": {"name": "r²SCAN", "program": "dft", "known_error": "On magnetic metals in our tests, it missed measured formation enthalpies by 0.08 eV per atom and volumes by 2% on average. Its competing phases and elements may have used any of our builds. Put on one zero, their energies agreed within 0.13 meV per atom in nine of ten, but about one magnetic run in fifty ended in another state."}, "notes": ["A learned potential took the relaxation's first steps, and DFT finished it. No distortion of lower symmetry was looked for, except any that an order of spins or orbitals brings, so the crystal may be unstable against one.", "The values with spin–orbit coupling rest on a further run, with no atom moved and the spins started along c. All the others leave it out.", "The hull is built from a list of measured and predicted phases of these elements, in the same method. Most of those were relaxed by a learned potential and then loosely by DFT, which in a few left the potential's cell as it was.", "In our tests the cohesive energies of 22 transition metals missed by 0.4 eV per atom on average, and a compound carries its elements' errors in proportion.", "The states at the Fermi level are averaged over about 0.1 eV.", "A label such as Ni1 counts that element's sites, in the structure's order.", "The formation energy is relative to ferromagnetic fcc Ni, fcc Ir and fcc Cu.", "Our list of phases has no other structure of this formula, so none was compared.", "The magnetic orders were compared without spin–orbit coupling, which is strong on Ir, and can change which is lowest.", "r²SCAN can give a metal moments that are too large, or that the real one lacks, and can choose the wrong order."], "structure": {"cell": {"a": 3.533, "c": 14.015}, "sites": [["Ni", "1a", 0, 0, 0], ["Ni", "1b", 0, 0, 0.5], ["Ni", "2g", 0, 0, 0.2532], ["Ni", "4i", 0, 0.5, 0.1293], ["Ni", "4i", 0, 0.5, 0.3769], ["Ir", "1c", 0.5, 0.5, 0], ["Cu", "1d", 0.5, 0.5, 0.5], ["Cu", "2h", 0.5, 0.5, 0.2545]], "relaxed_in": "r²SCAN", "before_relaxation": {"source": "a calculated one from the Alexandria database", "space_group": "P4/mmm", "cell": {"a": 3.566, "c": 14.223}, "sites": [["Ni", "1a", 0, 0, 0], ["Ni", "1b", 0, 0, 0.5], ["Ni", "2g", 0, 0, 0.2528], ["Ni", "4i", 0, 0.5, 0.1283], ["Ni", "4i", 0, 0.5, 0.3763], ["Ir", "1c", 0.5, 0.5, 0], ["Cu", "1d", 0.5, 0.5, 0.5], ["Cu", "2h", 0.5, 0.5, 0.2534]]}}, "values": {"formation_energy_eV_per_atom": 0.039, "energy_above_hull_meV_per_atom": 42, "cohesive_energy_eV_per_atom": 4.63, "band_gap_eV": 0.0, "states_at_fermi_level_per_eV_per_atom": 0.79, "unenhanced_sommerfeld_coefficient_mJ_per_K2_per_mol_of_atoms": 1.86, "density_g_per_cm3": 10.32, "volume_Å3_per_atom": 10.94, "magnetic_order": "ferromagnetic", "kind_of_order_is_decided_in_this_method": true, "net_moment_μB_per_formula_unit": 8.51, "formation_energy_with_spin_orbit_eV_per_atom": 0.037, "band_gap_with_spin_orbit_eV": 0.0, "states_at_fermi_level_with_spin_orbit_per_eV_per_atom": 0.82, "dimensions_of_bonding": 3, "is_polar": false, "nearest_neighbours_Å": {"Ni–Cu": 2.46, "Ni–Ni": 2.47, "Ni–Ir": 2.5}, "neighbours": {"Ni1": "4 Ir at 2.50 Å and 8 Ni at 2.53 Å [cuboctahedron]", "Ni2 and Ni3": "8 Ni at 2.47 to 2.48 Å and 4 Cu at 2.50 Å [cuboctahedron]", "Ni4": "8 Ni (2 at 2.48, 4 at 2.50 and 2 at 2.53 Å), 2 Cu at 2.49 Å and 2 Ir at 2.53 Å [cuboctahedron]", "Ni5": "4 Cu (2 at 2.46 and 2 at 2.47 Å) and 8 Ni (2 at 2.47, 2 at 2.48 and 4 at 2.50 Å) [cuboctahedron]", "Ir": "12 Ni (4 at 2.50 and 8 at 2.53 Å) [cuboctahedron]", "Cu1 and Cu2": "12 Ni at 2.46 to 2.50 Å [cuboctahedron]"}, "shortest_distances_of_other_pairs_Å": {"Cu–Cu": 3.44, "Ir–Ir": 3.53, "Ir–Cu": 3.57}, "lowest_mixture_of_other_formulas": [{"formula": "Ni", "share_of_atoms": 0.688}, {"formula": "Cu", "share_of_atoms": 0.188}, {"formula": "NiIr", "space_group": "I4_1/amd", "share_of_atoms": 0.125, "formation_energy_eV_per_atom": -0.021, "structure_is_from": "Alexandria"}], "energy_above_that_mixture_meV_per_atom": 42}, "run_times": {"relaxation_and_ground_state": ["The learned potential PET-OMat, first guess at the structure, which DFT may not use (16 atoms): 9 s on 4 vCPUs (AMD EPYC).", "r²SCAN single point, 27 runs (16 atoms): from 14 s (50 k-points, spin-polarised) to 77 s (196 k-points, spin-polarised, light settings) on 4 vCPUs (Intel Xeon), summing to 15 min.", "r²SCAN single point, 7 runs (spin-polarised): from 8 s (16 atoms, 196 k-points, light settings) to 1.7 min (32 atoms, 100 k-points, light settings) on 16 vCPUs, summing to 5.5 min.", "r²SCAN relaxation, 2 runs (16 atoms, 256 k-points, spin-polarised, 5 steps): 11 to 18 s each on 16 vCPUs (AMD EPYC).", "r²SCAN single point, 11 runs (32 atoms, 100 k-points, spin-polarised, light settings): 92 s to 29 min each on 16 vCPUs, summing to 2.1 h.", "r²SCAN single point (32 atoms, 100 k-points, spin-polarised, light settings): 3.0 min on 32 vCPUs (Intel Xeon).", "r²SCAN single point, with its SCF unconverged, 4 runs (32 atoms, 100 k-points, spin-polarised, light settings): 2.1 to 4.7 min each on 16 vCPUs, summing to 15 min.", "r²SCAN single point with band energies (16 atoms, 1,176 k-points, bands at 141 k-points, spin-polarised): 45 s on 16 vCPUs (Intel Xeon).", "r²SCAN single point with density of states (16 atoms, 98 k-points, 784-point k-mesh for the density of states, spin-polarised): 11 s on 16 vCPUs (AMD EPYC).", "r²SCAN+SOC single point with density of states (16 atoms, 98 k-points, 784-point k-mesh for the density of states): 91 s on 16 vCPUs (Intel Xeon).", "Together these used 43 vCPU-hours."]}}